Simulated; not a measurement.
{"material": "amorphous B₀.₈Ga₀.₂O₁.₅ on GaN", "family": "amorphous insulators on GaN and silicon carbide", "design": {"channel": "GaN", "host": "B", "guest": "Ga", "share": 0.2, "nitrogen": 0}, "what": "one periodic stack of amorphous B₀.₈Ga₀.₂O₁.₅ and GaN(0001), with two interfaces", "formula": "Ga131B43H18N120O90", "method": "Quenched from the melt with the learned potential PET-MAD, and partly relaxed in r²SCAN with the channel's inner planes held. The barriers use this stack's line-up, HSE06 edges for the channel, and dielectric-dependent PBE0 edges for the vibrating glass. The channel is two mirrored halves, whose backs are capped with hydrogen and face each other across a gap.", "check_against_measurements": {"summary": "Barriers for holes were compared with 18 photoemission values from three groups, mostly of simple oxides on GaN. A change of insulator within one group's values was 0.63 eV off, against 1.03 eV for predicting no change, but among the metal oxides alone it was hardly better than predicting no change. Barriers for electrons failed the same check (1.6 eV off, no better than no change), and oxynitrides, the interface's own dipole and the other properties are unchecked.", "properties": {"barrier for holes": {"bar": "missed, with an error in a change of 0.63 eV, where 0.5 was allowed and predicting no change gives 1.03", "least_change_taken_as_resolved": "0.65 eV"}}, "failed": {"barrier for electrons": "an error in a change of 1.63 eV, against a bar of 0.50 and 1.60 for predicting no change"}}, "known_limit": "Against 12 measured cases on GaN and SiC, ten of this method's conduction edges were within about 0.8 eV, as often high as low. MgO's was about 3 eV too low, and that of an oxide of Al and Ti 1.5 eV too high. So a change in the barrier for electrons between insulators was no better than predicting none.", "caveats": ["By our own rule, a cell is partly crystallised if its cations' strongest Bragg peak is over half a perfect crystal's. Glassy ones have 0.15 to 0.4 of it, and some lie between.", "The hybrid's gaps of these glasses can miss those of real films by about 2 eV either way. Silica's is 9.9 eV against a measured 8.9 (Afanas'ev and Stesmans, 2000), and MgO's barriers on GaN are 2.3 eV for holes and 0.1 for electrons, against a measured 1.2 and 2.8 (Supardan and colleagues, 2019)."], "quench_ps": 13.8, "partly_crystallised": false, "strongest_bragg_peak_of_the_cations": 0.141, "barriers_ev": {"electrons": 2.886, "holes": 2.48}, "r2scan_gap_at_one_k_point_ev": 2.047, "largest_force_left_ev_angstrom": 0.446, "structure_from_learned_potential": {"lattice_angstrom": [[9.567, 5.524, 0.0], [-9.567, 5.524, 0.0], [0.0, 0.0, 48.769]], "sites_fractional": [["Ga", 0.0081, 0.5067, 0.5756], ["Ga", 0.1677, 0.8348, 0.5747], ["Ga", 0.9981, 0.9979, 0.5753], ["Ga", 0.1738, 0.34, 0.5757], ["Ga", 0.3393, 0.6769, 0.5754], ["Ga", 0.3329, 0.167, 0.5761], ["Ga", 0.4982, 0.5071, 0.5717], ["Ga", 0.6699, 0.8436, 0.5755], ["Ga", 0.4981, 1.0, 0.5762], ["Ga", 0.6693, 0.341, 0.5765], ["Ga", 0.8368, 0.6755, 0.5725], ["Ga", 0.8327, 0.1644, 0.5762], ["N", 0.1704, 0.6701, 0.5612], ["N", 0.333, 0.0022, 0.5621], ["N", 0.1661, 0.168, 0.5632], ["N", 0.3334, 0.508, 0.5609], ["N", 0.505, 0.8401, 0.561], ["N", 0.5017, 0.3376, 0.5628], ["N", 0.6671, 0.6732, 0.5616], ["N", 0.8374, 0.0043, 0.561], ["N", 0.6662, 0.1727, 0.564], ["N", 0.8369, 0.5045, 0.5631], ["N", 0.0035, 0.8364, 0.5606], ["N", 0.0016, 0.3352, 0.5642], ["Ga", 0.1676, 0.6674, 0.522], ["Ga", 0.3334, 0.9999, 0.5224], ["Ga", 0.1664, 0.1663, 0.5228], ["Ga", 0.3325, 0.5015, 0.5215], ["Ga", 0.5007, 0.8341, 0.522], ["Ga", 0.5002, 0.3328, 0.5223], ["Ga", 0.6667, 0.6686, 0.5216], ["Ga", 0.8338, 0.0003, 0.5219], ["Ga", 0.6662, 0.1669, 0.523], ["Ga", 0.8339, 0.5001, 0.5224], ["Ga", 0.0013, 0.8344, 0.5214], ["Ga", 0.0002, 0.3332, 0.523], ["N", 0.0, 0.5, 0.5089], ["N", 0.1667, 0.8333, 0.5089], ["N", 0.0, 0.0, 0.5089], ["N", 0.1667, 0.3333, 0.5089], ["N", 0.3333, 0.6667, 0.5089], ["N", 0.3333, 0.1667, 0.5089], ["N", 0.5, 0.5, 0.5089], ["N", 0.6667, 0.8333, 0.5089], ["N", 0.5, 0.0, 0.5089], ["N", 0.6667, 0.3333, 0.5089], ["N", 0.8333, 0.6667, 0.5089], ["N", 0.8333, 0.1667, 0.5089], ["Ga", 0.0, 0.5, 0.4688], ["Ga", 0.1667, 0.8333, 0.4688], ["Ga", 0.0, 0.0, 0.4688], ["Ga", 0.1667, 0.3333, 0.4688], ["Ga", 0.3333, 0.6667, 0.4688], ["Ga", 0.3333, 0.1667, 0.4688], ["Ga", 0.5, 0.5, 0.4688], ["Ga", 0.6667, 0.8333, 0.4688], ["Ga", 0.5, 0.0, 0.4688], ["Ga", 0.6667, 0.3333, 0.4688], ["Ga", 0.8333, 0.6667, 0.4688], ["Ga", 0.8333, 0.1667, 0.4688], ["N", 0.1667, 0.6667, 0.4557], ["N", 0.3333, 1.0, 0.4557], ["N", 0.1667, 0.1667, 0.4557], ["N", 0.3333, 0.5, 0.4557], ["N", 0.5, 0.8333, 0.4557], ["N", 0.5, 0.3333, 0.4557], ["N", 0.6667, 0.6667, 0.4557], ["N", 0.8333, 1.0, 0.4557], ["N", 0.6667, 0.1667, 0.4557], ["N", 0.8333, 0.5, 0.4557], ["N", 0.0, 0.8333, 0.4557], ["N", 1.0, 0.3333, 0.4557], ["Ga", 0.1667, 0.6667, 0.4156], ["Ga", 0.3333, 1.0, 0.4156], ["Ga", 0.1667, 0.1667, 0.4156], ["Ga", 0.3333, 0.5, 0.4156], ["Ga", 0.5, 0.8333, 0.4156], ["Ga", 0.5, 0.3333, 0.4156], ["Ga", 0.6667, 0.6667, 0.4156], ["Ga", 0.8333, 1.0, 0.4156], ["Ga", 0.6667, 0.1667, 0.4156], ["Ga", 0.8333, 0.5, 0.4156], ["Ga", 0.0, 0.8333, 0.4156], ["Ga", 1.0, 0.3333, 0.4156], ["N", 0.0, 0.5, 0.4024], ["N", 0.1667, 0.8333, 0.4024], ["N", 0.0, 0.0, 0.4024], ["N", 0.1667, 0.3333, 0.4024], ["N", 0.3333, 0.6667, 0.4024], ["N", 0.3333, 0.1667, 0.4024], ["N", 0.5, 0.5, 0.4024], ["N", 0.6667, 0.8333, 0.4024], ["N", 0.5, 0.0, 0.4024], ["N", 0.6667, 0.3333, 0.4024], ["N", 0.8333, 0.6667, 0.4024], ["N", 0.8333, 0.1667, 0.4024], ["Ga", 0.0, 0.5, 0.3623], ["Ga", 0.1667, 0.8333, 0.3623], ["Ga", 0.0, 0.0, 0.3623], ["Ga", 0.1667, 0.3333, 0.3623], ["Ga", 0.3333, 0.6667, 0.3623], ["Ga", 0.3333, 0.1667, 0.3623], ["Ga", 0.5, 0.5, 0.3623], ["Ga", 0.6667, 0.8333, 0.3623], ["Ga", 0.5, 0.0, 0.3623], ["Ga", 0.6667, 0.3333, 0.3623], ["Ga", 0.8333, 0.6667, 0.3623], ["Ga", 0.8333, 0.1667, 0.3623], ["N", 0.1667, 0.6667, 0.3492], ["N", 0.3333, 1.0, 0.3492], ["N", 0.1667, 0.1667, 0.3492], ["N", 0.3333, 0.5, 0.3492], ["N", 0.5, 0.8333, 0.3492], ["N", 0.5, 0.3333, 0.3492], ["N", 0.6667, 0.6667, 0.3492], ["N", 0.8333, 1.0, 0.3492], ["N", 0.6667, 0.1667, 0.3492], ["N", 0.8333, 0.5, 0.3492], ["N", 0.0, 0.8333, 0.3492], ["N", 1.0, 0.3333, 0.3492], ["H", 0.3333, 1.0, 0.3283], ["H", 0.1667, 0.1667, 0.3283], ["H", 0.3333, 0.5, 0.3283], ["H", 0.5, 0.8333, 0.3283], ["H", 0.6667, 0.6667, 0.3283], ["H", 0.6667, 0.1667, 0.3283], ["H", 0.8333, 0.5, 0.3283], ["H", 0.0, 0.8333, 0.3283], ["H", 1.0, 0.3333, 0.3283], ["Ga", 0.9905, 0.5045, 0.995], ["Ga", 0.1631, 0.8325, 0.0014], ["Ga", 0.9901, 0.9906, 0.0004], ["Ga", 0.1695, 0.3373, 0.9983], ["Ga", 0.333, 0.6701, 0.9998], ["Ga", 0.3357, 0.1644, 0.001], ["Ga", 0.4928, 0.4954, 0.999], ["Ga", 0.6681, 0.8312, 0.9997], ["Ga", 0.5008, 0.9941, 0.0072], ["Ga", 0.6573, 0.3266, 0.0019], ["Ga", 0.8373, 0.6591, 0.0021], ["Ga", 0.8324, 0.1671, 0.0019], ["N", 0.1608, 0.6641, 0.0118], ["N", 0.3338, 0.9966, 0.0141], ["N", 0.1635, 0.1612, 0.0106], ["N", 0.3321, 0.5041, 0.0134], ["N", 0.5037, 0.8301, 0.0147], ["N", 0.4933, 0.3309, 0.0143], ["N", 0.6667, 0.6609, 0.0116], ["N", 0.8319, 0.9998, 0.014], ["N", 0.6635, 0.1633, 0.0148], ["N", 0.8255, 0.4861, 0.0143], ["N", 0.9998, 0.834, 0.0151], ["N", 0.0019, 0.3385, 0.0113], ["Ga", 0.165, 0.6649, 0.0525], ["Ga", 0.3322, 0.9996, 0.0544], ["Ga", 0.1657, 0.1663, 0.0524], ["Ga", 0.3333, 0.5005, 0.0529], ["Ga", 0.5006, 0.8311, 0.0544], ["Ga", 0.4994, 0.3338, 0.0537], ["Ga", 0.6664, 0.6653, 0.0525], ["Ga", 0.8332, 0.9998, 0.0535], ["Ga", 0.6678, 0.1678, 0.0546], ["Ga", 0.8338, 0.4981, 0.0535], ["Ga", 0.0, 0.8339, 0.0542], ["Ga", 0.0015, 0.3358, 0.052], ["N", 0.0, 0.5, 0.0664], ["N", 0.1667, 0.8333, 0.0664], ["N", 0.0, 0.0, 0.0664], ["N", 0.1667, 0.3333, 0.0664], ["N", 0.3333, 0.6667, 0.0664], ["N", 0.3333, 0.1667, 0.0664], ["N", 0.5, 0.5, 0.0664], ["N", 0.6667, 0.8333, 0.0664], ["N", 0.5, 0.0, 0.0664], ["N", 0.6667, 0.3333, 0.0664], ["N", 0.8333, 0.6667, 0.0664], ["N", 0.8333, 0.1667, 0.0664], ["Ga", 0.0, 0.5, 0.1065], ["Ga", 0.1667, 0.8333, 0.1065], ["Ga", 0.0, 0.0, 0.1065], ["Ga", 0.1667, 0.3333, 0.1065], ["Ga", 0.3333, 0.6667, 0.1065], ["Ga", 0.3333, 0.1667, 0.1065], ["Ga", 0.5, 0.5, 0.1065], ["Ga", 0.6667, 0.8333, 0.1065], ["Ga", 0.5, 0.0, 0.1065], ["Ga", 0.6667, 0.3333, 0.1065], ["Ga", 0.8333, 0.6667, 0.1065], ["Ga", 0.8333, 0.1667, 0.1065], ["N", 0.1667, 0.6667, 0.1196], ["N", 0.3333, 1.0, 0.1196], ["N", 0.1667, 0.1667, 0.1196], ["N", 0.3333, 0.5, 0.1196], ["N", 0.5, 0.8333, 0.1196], ["N", 0.5, 0.3333, 0.1196], ["N", 0.6667, 0.6667, 0.1196], ["N", 0.8333, 1.0, 0.1196], ["N", 0.6667, 0.1667, 0.1196], ["N", 0.8333, 0.5, 0.1196], ["N", 0.0, 0.8333, 0.1196], ["N", 1.0, 0.3333, 0.1196], ["Ga", 0.1667, 0.6667, 0.1598], ["Ga", 0.3333, 1.0, 0.1598], ["Ga", 0.1667, 0.1667, 0.1598], ["Ga", 0.3333, 0.5, 0.1598], ["Ga", 0.5, 0.8333, 0.1598], ["Ga", 0.5, 0.3333, 0.1598], ["Ga", 0.6667, 0.6667, 0.1598], ["Ga", 0.8333, 1.0, 0.1598], ["Ga", 0.6667, 0.1667, 0.1598], ["Ga", 0.8333, 0.5, 0.1598], ["Ga", 0.0, 0.8333, 0.1598], ["Ga", 1.0, 0.3333, 0.1598], ["N", 0.0, 0.5, 0.1729], ["N", 0.1667, 0.8333, 0.1729], ["N", 0.0, 0.0, 0.1729], ["N", 0.1667, 0.3333, 0.1729], ["N", 0.3333, 0.6667, 0.1729], ["N", 0.3333, 0.1667, 0.1729], ["N", 0.5, 0.5, 0.1729], ["N", 0.6667, 0.8333, 0.1729], ["N", 0.5, 0.0, 0.1729], ["N", 0.6667, 0.3333, 0.1729], ["N", 0.8333, 0.6667, 0.1729], ["N", 0.8333, 0.1667, 0.1729], ["Ga", 0.0, 0.5, 0.213], ["Ga", 0.1667, 0.8333, 0.213], ["Ga", 0.0, 0.0, 0.213], ["Ga", 0.1667, 0.3333, 0.213], ["Ga", 0.3333, 0.6667, 0.213], ["Ga", 0.3333, 0.1667, 0.213], ["Ga", 0.5, 0.5, 0.213], ["Ga", 0.6667, 0.8333, 0.213], ["Ga", 0.5, 0.0, 0.213], ["Ga", 0.6667, 0.3333, 0.213], ["Ga", 0.8333, 0.6667, 0.213], ["Ga", 0.8333, 0.1667, 0.213], ["N", 0.1667, 0.6667, 0.2261], ["N", 0.3333, 1.0, 0.2261], ["N", 0.1667, 0.1667, 0.2261], ["N", 0.3333, 0.5, 0.2261], ["N", 0.5, 0.8333, 0.2261], ["N", 0.5, 0.3333, 0.2261], ["N", 0.6667, 0.6667, 0.2261], ["N", 0.8333, 1.0, 0.2261], ["N", 0.6667, 0.1667, 0.2261], ["N", 0.8333, 0.5, 0.2261], ["N", 0.0, 0.8333, 0.2261], ["N", 1.0, 0.3333, 0.2261], ["H", 0.3333, 1.0, 0.2471], ["H", 0.1667, 0.1667, 0.2471], ["H", 0.3333, 0.5, 0.2471], ["H", 0.5, 0.8333, 0.2471], ["H", 0.6667, 0.6667, 0.2471], ["H", 0.6667, 0.1667, 0.2471], ["H", 0.8333, 0.5, 0.2471], ["H", 0.0, 0.8333, 0.2471], ["H", 1.0, 0.3333, 0.2471], ["O", 0.6343, 0.5425, 0.765], ["O", 0.0139, 0.2532, 0.8818], ["O", 0.0982, 0.2674, 0.7076], ["B", 0.8668, 0.9562, 0.7872], ["B", 0.4043, 0.8358, 0.6246], ["O", 0.3298, 0.4204, 0.9211], ["Ga", 0.5815, 0.9508, 0.7064], ["O", 0.0443, 0.5493, 0.6129], ["O", 0.6866, 0.3939, 0.6165], ["B", 0.4852, 0.1865, 0.7457], ["O", 0.3777, 0.8356, 0.6524], ["O", 0.1325, 0.8055, 0.6116], ["O", 0.2832, 0.8151, 0.8172], ["O", 0.6508, 0.0173, 0.7436], ["O", 0.3145, 0.5921, 0.7949], ["O", 0.5855, 0.3106, 0.7566], ["O", 0.1102, 0.8877, 0.8829], ["B", 0.2934, 0.7834, 0.7017], ["B", 0.6421, 0.1602, 0.8561], ["Ga", 0.4394, 0.7467, 0.8917], ["B", 0.4211, 0.4725, 0.8985], ["B", 0.9984, 0.5063, 0.6461], ["O", 0.0027, 0.9987, 0.7891], ["O", 0.0344, 0.6755, 0.7744], ["O", 0.5496, 0.0779, 0.6869], ["O", 0.3647, 0.7943, 0.8624], ["B", 0.7477, 0.0026, 0.6249], ["O", 0.3187, 0.7387, 0.918], ["Ga", 0.9976, 0.9781, 0.8268], ["B", 0.9807, 0.3034, 0.9039], ["B", 0.4487, 0.6789, 0.8027], ["B", 0.8162, 0.014, 0.6762], ["O", 0.453, 0.4573, 0.9629], ["Ga", 0.1018, 0.722, 0.8083], ["O", 0.3585, 0.7105, 0.6121], ["B", 0.0749, 0.7686, 0.7539], ["B", 0.2872, 0.6982, 0.9436], ["O", 0.9692, 0.9505, 0.6116], ["O", 0.3301, 0.0858, 0.8777], ["Ga", 0.1961, 0.9733, 0.7214], ["Ga", 0.0266, 0.3287, 0.7379], ["O", 0.3236, 0.3174, 0.698], ["O", 0.0091, 0.82, 0.8277], ["B", 0.3295, 0.411, 0.9487], ["B", 0.2839, 0.4956, 0.7736], ["B", 0.8468, 0.4134, 0.7116], ["O", 0.8607, 0.7397, 0.6954], ["B", 0.0719, 0.6814, 0.6237], ["O", 0.4901, 0.5079, 0.611], ["O", 0.9431, 0.3921, 0.9556], ["O", 0.0502, 0.1148, 0.8509], ["O", 0.1461, 0.5986, 0.9511], ["B", 0.8627, 0.2487, 0.9471], ["O", 0.6191, 0.8845, 0.8978], ["O", 0.8294, 0.9363, 0.9228], ["B", 0.5307, 0.5664, 0.7737], ["B", 0.9828, 0.7768, 0.8904], ["O", 0.0186, 0.6463, 0.6497], ["O", 0.2631, 0.4951, 0.6915], ["O", 0.4748, 0.065, 0.7528], ["B", 0.178, 0.5458, 0.6814], ["Ga", 0.9953, 0.7951, 0.9492], ["O", 0.7408, 0.9996, 0.6535], ["O", 0.5588, 0.6694, 0.7925], ["O", 0.4141, 0.8003, 0.7122], ["O", 0.6019, 0.0415, 0.7902], ["O", 0.0048, 0.7388, 0.7288], ["O", 0.6285, 0.2685, 0.6583], ["O", 0.9375, 0.7356, 0.916], ["B", 0.967, 0.1215, 0.8707], ["B", 0.3462, 0.1965, 0.6386], ["O", 0.8663, 0.2192, 0.92], ["O", 0.4708, 0.9669, 0.6128], ["O", 0.0926, 0.4778, 0.6604], ["O", 0.2281, 0.0218, 0.9224], ["O", 0.1793, 0.9048, 0.9641], ["B", 0.0465, 0.1201, 0.6987], ["O", 0.7472, 0.9646, 0.7006], ["O", 0.2353, 0.367, 0.6112], ["B", 0.8044, 0.8989, 0.9493], ["O", 0.8141, 0.695, 0.6104], ["O", 0.8169, 0.519, 0.7099], ["O", 0.8444, 0.0058, 0.8776], ["O", 0.1845, 0.6588, 0.6941], ["O", 0.3436, 0.1527, 0.6127], ["O", 0.1996, 0.3513, 0.9616], ["O", 0.1875, 0.9005, 0.7549], ["B", 0.2331, 0.3662, 0.6979], ["O", 0.6271, 0.3008, 0.9654], ["O", 0.5273, 0.1975, 0.9229], ["Ga", 0.6562, 0.5441, 0.6277], ["B", 0.6485, 0.2167, 0.6824], ["B", 0.5904, 0.4311, 0.7477], ["B", 0.5213, 0.2231, 0.9488], ["B", 0.226, 0.9986, 0.8937], ["O", 0.808, 0.1303, 0.6127], ["O", 0.9386, 0.6483, 0.9727], ["O", 0.0923, 0.0475, 0.712], ["O", 0.6697, 0.0727, 0.8455], ["O", 0.386, 0.1822, 0.727], ["O", 0.4866, 0.4051, 0.889], ["O", 0.0646, 0.4407, 0.9122], ["O", 0.9646, 0.4348, 0.7234], ["B", 0.575, 0.0408, 0.7639], ["B", 0.8063, 0.7108, 0.6694], ["O", 0.374, 0.3323, 0.6439], ["O", 0.4817, 0.786, 0.8216], ["O", 0.9598, 0.0854, 0.6771], ["O", 0.9283, 0.9128, 0.9637], ["O", 0.3275, 0.1156, 0.661], ["Ga", 0.3783, 0.9886, 0.6639], ["B", 0.7558, 0.9408, 0.8998], ["O", 0.8966, 0.698, 0.8695], ["O", 0.7821, 0.9284, 0.7647], ["O", 0.745, 0.281, 0.7024], ["O", 0.531, 0.4297, 0.7231], ["O", 0.4413, 0.5879, 0.8853], ["B", 0.3607, 0.7959, 0.8357], ["B", 0.887, 0.8293, 0.6241], ["B", 0.3583, 0.4007, 0.6221], ["O", 0.8021, 0.9382, 0.8133], ["O", 0.6939, 0.5847, 0.663], ["B", 0.2655, 0.0216, 0.9482], ["O", 0.6834, 0.8435, 0.9628], ["O", 0.3958, 0.4804, 0.7648], ["O", 0.3735, 0.7484, 0.9658], ["O", 0.8975, 0.1643, 0.751], ["B", 0.7872, 0.0387, 0.7512], ["O", 0.7995, 0.1471, 0.9653], ["B", 0.9595, 0.7029, 0.8452], ["B", 0.7319, 0.3526, 0.6403], ["Ga", 0.4809, 0.2437, 0.8903], ["O", 0.3757, 0.136, 0.9622], ["B", 0.4137, 0.3119, 0.7152], ["O", 0.8623, 0.3921, 0.6472], ["B", 0.8941, 0.662, 0.7117], ["Ga", 0.6504, 0.9592, 0.8166], ["O", 0.9899, 0.6071, 0.8358], ["O", 0.1574, 0.4235, 0.7633], ["B", 0.0546, 0.48, 0.9379], ["O", 0.6851, 0.874, 0.6125], ["O", 0.2753, 0.9017, 0.6978], ["O", 0.8707, 0.822, 0.6518], ["O", 0.6227, 0.2504, 0.8673]]}, "structure_after_r2scan": {"lattice_angstrom": [[9.567, 5.524, 0.0], [-9.567, 5.524, 0.0], [0.0, 0.0, 48.769]], "sites_fractional": [["Ga", 0.0072, 0.5041, 0.575], ["Ga", 0.1669, 0.8323, 0.5746], ["Ga", 0.9979, 0.996, 0.5753], ["Ga", 0.1739, 0.3371, 0.5758], ["Ga", 0.3389, 0.6735, 0.5746], ["Ga", 0.3324, 0.1644, 0.576], ["Ga", 0.4982, 0.5051, 0.5721], ["Ga", 0.6696, 0.8415, 0.5754], ["Ga", 0.4964, 0.996, 0.5765], ["Ga", 0.6681, 0.3378, 0.5763], ["Ga", 0.8363, 0.6736, 0.5725], ["Ga", 0.8316, 0.1621, 0.576], ["N", 0.1699, 0.6679, 0.561], ["N", 0.3326, 0.9996, 0.5621], ["N", 0.1659, 0.1656, 0.563], ["N", 0.3335, 0.5049, 0.5608], ["N", 0.5049, 0.8381, 0.5608], ["N", 0.5012, 0.3356, 0.5628], ["N", 0.6667, 0.6713, 0.5616], ["N", 0.8374, 0.0025, 0.5609], ["N", 0.6646, 0.1696, 0.564], ["N", 0.8358, 0.5024, 0.563], ["N", 0.003, 0.8344, 0.5606], ["N", 0.0017, 0.333, 0.5642], ["Ga", 0.1676, 0.6673, 0.5218], ["Ga", 0.3334, 0.9996, 0.5224], ["Ga", 0.1662, 0.166, 0.5228], ["Ga", 0.3326, 0.5011, 0.5215], ["Ga", 0.5008, 0.8342, 0.5219], ["Ga", 0.5, 0.3326, 0.5223], ["Ga", 0.6666, 0.6684, 0.5217], ["Ga", 0.8339, 0.0001, 0.5219], ["Ga", 0.6657, 0.1663, 0.5231], ["Ga", 0.8337, 0.4999, 0.5223], ["Ga", 0.0013, 0.8343, 0.5214], ["Ga", 0.0003, 0.3328, 0.523], ["N", 0.0, 0.5, 0.5089], ["N", 0.1667, 0.8333, 0.5089], ["N", 0.0, 0.0, 0.5089], ["N", 0.1667, 0.3333, 0.5089], ["N", 0.3333, 0.6667, 0.5089], ["N", 0.3333, 0.1667, 0.5089], ["N", 0.5, 0.5, 0.5089], ["N", 0.6667, 0.8333, 0.5089], ["N", 0.5, 0.0, 0.5089], ["N", 0.6667, 0.3333, 0.5089], ["N", 0.8333, 0.6667, 0.5089], ["N", 0.8333, 0.1667, 0.5089], ["Ga", 0.0, 0.5, 0.4688], ["Ga", 0.1667, 0.8333, 0.4688], ["Ga", 0.0, 0.0, 0.4688], ["Ga", 0.1667, 0.3333, 0.4688], ["Ga", 0.3333, 0.6667, 0.4688], ["Ga", 0.3333, 0.1667, 0.4688], ["Ga", 0.5, 0.5, 0.4688], ["Ga", 0.6667, 0.8333, 0.4688], ["Ga", 0.5, 0.0, 0.4688], ["Ga", 0.6667, 0.3333, 0.4688], ["Ga", 0.8333, 0.6667, 0.4688], ["Ga", 0.8333, 0.1667, 0.4688], ["N", 0.1667, 0.6667, 0.4557], ["N", 0.3333, 1.0, 0.4557], ["N", 0.1667, 0.1667, 0.4557], ["N", 0.3333, 0.5, 0.4557], ["N", 0.5, 0.8333, 0.4557], ["N", 0.5, 0.3333, 0.4557], ["N", 0.6667, 0.6667, 0.4557], ["N", 0.8333, 1.0, 0.4557], ["N", 0.6667, 0.1667, 0.4557], ["N", 0.8333, 0.5, 0.4557], ["N", 0.0, 0.8333, 0.4557], ["N", 1.0, 0.3333, 0.4557], ["Ga", 0.1667, 0.6667, 0.4156], ["Ga", 0.3333, 1.0, 0.4156], ["Ga", 0.1667, 0.1667, 0.4156], ["Ga", 0.3333, 0.5, 0.4156], ["Ga", 0.5, 0.8333, 0.4156], ["Ga", 0.5, 0.3333, 0.4156], ["Ga", 0.6667, 0.6667, 0.4156], ["Ga", 0.8333, 1.0, 0.4156], ["Ga", 0.6667, 0.1667, 0.4156], ["Ga", 0.8333, 0.5, 0.4156], ["Ga", 0.0, 0.8333, 0.4156], ["Ga", 1.0, 0.3333, 0.4156], ["N", 0.0, 0.5, 0.4024], ["N", 0.1667, 0.8333, 0.4024], ["N", 0.0, 0.0, 0.4024], ["N", 0.1667, 0.3333, 0.4024], ["N", 0.3333, 0.6667, 0.4024], ["N", 0.3333, 0.1667, 0.4024], ["N", 0.5, 0.5, 0.4024], ["N", 0.6667, 0.8333, 0.4024], ["N", 0.5, 0.0, 0.4024], ["N", 0.6667, 0.3333, 0.4024], ["N", 0.8333, 0.6667, 0.4024], ["N", 0.8333, 0.1667, 0.4024], ["Ga", 0.0, 0.5, 0.3623], ["Ga", 0.1667, 0.8333, 0.3623], ["Ga", 0.0, 0.0, 0.3623], ["Ga", 0.1667, 0.3333, 0.3623], ["Ga", 0.3333, 0.6667, 0.3623], ["Ga", 0.3333, 0.1667, 0.3623], ["Ga", 0.5, 0.5, 0.3623], ["Ga", 0.6667, 0.8333, 0.3623], ["Ga", 0.5, 0.0, 0.3623], ["Ga", 0.6667, 0.3333, 0.3623], ["Ga", 0.8333, 0.6667, 0.3623], ["Ga", 0.8333, 0.1667, 0.3623], ["N", 0.1667, 0.6667, 0.3492], ["N", 0.3333, 1.0, 0.3492], ["N", 0.1667, 0.1667, 0.3492], ["N", 0.3333, 0.5, 0.3492], ["N", 0.5, 0.8333, 0.3492], ["N", 0.5, 0.3333, 0.3492], ["N", 0.6667, 0.6667, 0.3492], ["N", 0.8333, 1.0, 0.3492], ["N", 0.6667, 0.1667, 0.3492], ["N", 0.8333, 0.5, 0.3492], ["N", 0.0, 0.8333, 0.3492], ["N", 1.0, 0.3333, 0.3492], ["H", 0.3333, 1.0, 0.3283], ["H", 0.1667, 0.1667, 0.3283], ["H", 0.3333, 0.5, 0.3283], ["H", 0.5, 0.8333, 0.3283], ["H", 0.6667, 0.6667, 0.3283], ["H", 0.6667, 0.1667, 0.3283], ["H", 0.8333, 0.5, 0.3283], ["H", 0.0, 0.8333, 0.3283], ["H", 1.0, 0.3333, 0.3283], ["Ga", 0.9952, 0.4987, 0.9985], ["Ga", 0.1644, 0.8373, 0.0007], ["Ga", 0.9906, 0.9931, 0.0009], ["Ga", 0.1718, 0.3369, 0.9987], ["Ga", 0.3308, 0.6754, 0.0004], ["Ga", 0.3364, 0.1648, 0.0014], ["Ga", 0.4954, 0.4993, 0.9993], ["Ga", 0.6699, 0.8332, 0.0], ["Ga", 0.4914, 0.9827, 0.0013], ["Ga", 0.6559, 0.3238, 0.0004], ["Ga", 0.8402, 0.6594, 0.0012], ["Ga", 0.8321, 0.1688, 0.0019], ["N", 0.1595, 0.6664, 0.0123], ["N", 0.334, 0.9987, 0.0141], ["N", 0.1648, 0.1627, 0.0111], ["N", 0.3322, 0.5072, 0.0129], ["N", 0.5051, 0.8269, 0.0152], ["N", 0.495, 0.3334, 0.0139], ["N", 0.6704, 0.6634, 0.0113], ["N", 0.8325, 0.0025, 0.014], ["N", 0.6573, 0.1567, 0.0128], ["N", 0.8261, 0.4847, 0.0135], ["N", 0.9994, 0.8351, 0.0149], ["N", 0.0045, 0.3363, 0.0129], ["Ga", 0.1652, 0.6661, 0.053], ["Ga", 0.3336, 0.9999, 0.0538], ["Ga", 0.166, 0.1662, 0.0525], ["Ga", 0.3333, 0.5013, 0.0528], ["Ga", 0.5011, 0.8324, 0.0542], ["Ga", 0.4996, 0.3339, 0.0535], ["Ga", 0.667, 0.6662, 0.0524], ["Ga", 0.8331, 0.0002, 0.0536], ["Ga", 0.665, 0.1651, 0.0531], ["Ga", 0.8328, 0.4976, 0.0533], ["Ga", 0.0002, 0.8339, 0.054], ["Ga", 0.0016, 0.3345, 0.0528], ["N", 0.0, 0.5, 0.0664], ["N", 0.1667, 0.8333, 0.0664], ["N", 0.0, 0.0, 0.0664], ["N", 0.1667, 0.3333, 0.0664], ["N", 0.3333, 0.6667, 0.0664], ["N", 0.3333, 0.1667, 0.0664], ["N", 0.5, 0.5, 0.0664], ["N", 0.6667, 0.8333, 0.0664], ["N", 0.5, 0.0, 0.0664], ["N", 0.6667, 0.3333, 0.0664], ["N", 0.8333, 0.6667, 0.0664], ["N", 0.8333, 0.1667, 0.0664], ["Ga", 0.0, 0.5, 0.1065], ["Ga", 0.1667, 0.8333, 0.1065], ["Ga", 0.0, 0.0, 0.1065], ["Ga", 0.1667, 0.3333, 0.1065], ["Ga", 0.3333, 0.6667, 0.1065], ["Ga", 0.3333, 0.1667, 0.1065], ["Ga", 0.5, 0.5, 0.1065], ["Ga", 0.6667, 0.8333, 0.1065], ["Ga", 0.5, 0.0, 0.1065], ["Ga", 0.6667, 0.3333, 0.1065], ["Ga", 0.8333, 0.6667, 0.1065], ["Ga", 0.8333, 0.1667, 0.1065], ["N", 0.1667, 0.6667, 0.1196], ["N", 0.3333, 1.0, 0.1196], ["N", 0.1667, 0.1667, 0.1196], ["N", 0.3333, 0.5, 0.1196], ["N", 0.5, 0.8333, 0.1196], ["N", 0.5, 0.3333, 0.1196], ["N", 0.6667, 0.6667, 0.1196], ["N", 0.8333, 1.0, 0.1196], ["N", 0.6667, 0.1667, 0.1196], ["N", 0.8333, 0.5, 0.1196], ["N", 0.0, 0.8333, 0.1196], ["N", 1.0, 0.3333, 0.1196], ["Ga", 0.1667, 0.6667, 0.1598], ["Ga", 0.3333, 1.0, 0.1598], ["Ga", 0.1667, 0.1667, 0.1598], ["Ga", 0.3333, 0.5, 0.1598], ["Ga", 0.5, 0.8333, 0.1598], ["Ga", 0.5, 0.3333, 0.1598], ["Ga", 0.6667, 0.6667, 0.1598], ["Ga", 0.8333, 1.0, 0.1598], ["Ga", 0.6667, 0.1667, 0.1598], ["Ga", 0.8333, 0.5, 0.1598], ["Ga", 0.0, 0.8333, 0.1598], ["Ga", 1.0, 0.3333, 0.1598], ["N", 0.0, 0.5, 0.1729], ["N", 0.1667, 0.8333, 0.1729], ["N", 0.0, 0.0, 0.1729], ["N", 0.1667, 0.3333, 0.1729], ["N", 0.3333, 0.6667, 0.1729], ["N", 0.3333, 0.1667, 0.1729], ["N", 0.5, 0.5, 0.1729], ["N", 0.6667, 0.8333, 0.1729], ["N", 0.5, 0.0, 0.1729], ["N", 0.6667, 0.3333, 0.1729], ["N", 0.8333, 0.6667, 0.1729], ["N", 0.8333, 0.1667, 0.1729], ["Ga", 0.0, 0.5, 0.213], ["Ga", 0.1667, 0.8333, 0.213], ["Ga", 0.0, 0.0, 0.213], ["Ga", 0.1667, 0.3333, 0.213], ["Ga", 0.3333, 0.6667, 0.213], ["Ga", 0.3333, 0.1667, 0.213], ["Ga", 0.5, 0.5, 0.213], ["Ga", 0.6667, 0.8333, 0.213], ["Ga", 0.5, 0.0, 0.213], ["Ga", 0.6667, 0.3333, 0.213], ["Ga", 0.8333, 0.6667, 0.213], ["Ga", 0.8333, 0.1667, 0.213], ["N", 0.1667, 0.6667, 0.2261], ["N", 0.3333, 1.0, 0.2261], ["N", 0.1667, 0.1667, 0.2261], ["N", 0.3333, 0.5, 0.2261], ["N", 0.5, 0.8333, 0.2261], ["N", 0.5, 0.3333, 0.2261], ["N", 0.6667, 0.6667, 0.2261], ["N", 0.8333, 1.0, 0.2261], ["N", 0.6667, 0.1667, 0.2261], ["N", 0.8333, 0.5, 0.2261], ["N", 0.0, 0.8333, 0.2261], ["N", 1.0, 0.3333, 0.2261], ["H", 0.3333, 1.0, 0.2471], ["H", 0.1667, 0.1667, 0.2471], ["H", 0.3333, 0.5, 0.2471], ["H", 0.5, 0.8333, 0.2471], ["H", 0.6667, 0.6667, 0.2471], ["H", 0.6667, 0.1667, 0.2471], ["H", 0.8333, 0.5, 0.2471], ["H", 0.0, 0.8333, 0.2471], ["H", 1.0, 0.3333, 0.2471], ["O", 0.5916, 0.4931, 0.774], ["O", 0.0568, 0.3069, 0.8818], ["O", 0.1017, 0.2584, 0.7092], ["B", 0.848, 0.9479, 0.7902], ["B", 0.3983, 0.8216, 0.6242], ["O", 0.3385, 0.3974, 0.9212], ["Ga", 0.5638, 0.9231, 0.705], ["O", 0.0389, 0.5423, 0.6125], ["O", 0.6835, 0.3868, 0.6164], ["B", 0.4631, 0.1518, 0.7463], ["O", 0.3648, 0.8166, 0.6517], ["O", 0.1327, 0.7993, 0.6114], ["O", 0.2598, 0.8021, 0.8231], ["O", 0.6375, 0.9908, 0.7423], ["O", 0.2813, 0.57, 0.7985], ["O", 0.5532, 0.2684, 0.7607], ["O", 0.063, 0.9383, 0.8842], ["B", 0.274, 0.7604, 0.7013], ["B", 0.6008, 0.145, 0.854], ["Ga", 0.4575, 0.7831, 0.896], ["B", 0.43, 0.4909, 0.901], ["B", 0.9952, 0.4985, 0.6451], ["O", 0.9865, 0.0079, 0.7913], ["O", 0.0215, 0.6691, 0.7795], ["O", 0.5338, 0.0525, 0.6857], ["O", 0.3586, 0.7936, 0.8668], ["B", 0.7454, 0.0012, 0.6248], ["O", 0.3644, 0.8177, 0.9238], ["Ga", 0.9904, 0.9975, 0.8292], ["B", 0.0359, 0.3548, 0.9056], ["B", 0.4155, 0.6537, 0.8064], ["B", 0.8015, 0.9967, 0.6765], ["O", 0.4609, 0.4742, 0.9628], ["Ga", 0.08, 0.7219, 0.8132], ["O", 0.3577, 0.6984, 0.6113], ["B", 0.0451, 0.7388, 0.7556], ["B", 0.3355, 0.7709, 0.9487], ["O", 0.9689, 0.9473, 0.6115], ["O", 0.2909, 0.1208, 0.8781], ["Ga", 0.1876, 0.9593, 0.7196], ["Ga", 0.0118, 0.3036, 0.7387], ["O", 0.3268, 0.3092, 0.6983], ["O", 0.0044, 0.8397, 0.8301], ["B", 0.3364, 0.409, 0.9489], ["B", 0.2492, 0.4677, 0.778], ["B", 0.8336, 0.3814, 0.7092], ["O", 0.8844, 0.723, 0.6941], ["B", 0.0702, 0.6752, 0.6236], ["O", 0.4926, 0.5033, 0.6113], ["O", 0.0088, 0.436, 0.9588], ["O", 0.0484, 0.1531, 0.8482], ["O", 0.24, 0.6259, 0.9564], ["B", 0.9148, 0.2949, 0.9486], ["O", 0.6341, 0.9307, 0.8962], ["O", 0.8333, 0.9654, 0.9235], ["B", 0.4922, 0.5267, 0.7804], ["B", 0.9534, 0.8084, 0.8912], ["O", 0.0175, 0.6391, 0.6494], ["O", 0.2586, 0.4789, 0.6891], ["O", 0.4541, 0.0281, 0.7501], ["B", 0.1702, 0.5275, 0.68], ["Ga", 0.9887, 0.8088, 0.9489], ["O", 0.737, 0.9988, 0.6532], ["O", 0.524, 0.6386, 0.7972], ["O", 0.3945, 0.78, 0.7124], ["O", 0.571, 0.0014, 0.7887], ["O", 0.9526, 0.6707, 0.7349], ["O", 0.623, 0.2414, 0.6561], ["O", 0.9298, 0.7485, 0.9159], ["B", 0.9872, 0.1721, 0.8706], ["B", 0.3441, 0.1859, 0.6383], ["O", 0.9197, 0.2744, 0.9213], ["O", 0.4645, 0.9544, 0.6129], ["O", 0.0899, 0.4662, 0.6581], ["O", 0.2067, 0.0333, 0.9233], ["O", 0.1711, 0.9192, 0.9644], ["B", 0.0367, 0.1096, 0.7001], ["O", 0.7216, 0.9216, 0.6985], ["O", 0.2386, 0.3586, 0.6111], ["B", 0.8034, 0.9199, 0.9496], ["O", 0.8151, 0.6923, 0.6105], ["O", 0.8033, 0.485, 0.7044], ["O", 0.8635, 0.0674, 0.8802], ["O", 0.1676, 0.6332, 0.6942], ["O", 0.3393, 0.1414, 0.6124], ["O", 0.2058, 0.3479, 0.9616], ["O", 0.1558, 0.8719, 0.752], ["B", 0.2335, 0.3551, 0.698], ["O", 0.6223, 0.3016, 0.9639], ["O", 0.5115, 0.2306, 0.9205], ["Ga", 0.6592, 0.5408, 0.628], ["B", 0.6387, 0.1882, 0.6803], ["B", 0.557, 0.392, 0.7547], ["B", 0.5128, 0.2385, 0.9471], ["B", 0.1911, 0.0335, 0.8947], ["O", 0.8045, 0.1288, 0.6124], ["O", 0.939, 0.6591, 0.9708], ["O", 0.0819, 0.0311, 0.7111], ["O", 0.633, 0.0608, 0.8435], ["O", 0.3728, 0.1577, 0.7265], ["O", 0.4835, 0.4379, 0.8825], ["O", 0.1333, 0.4856, 0.916], ["O", 0.9465, 0.4053, 0.7235], ["B", 0.5534, 0.0047, 0.7621], ["B", 0.8197, 0.7034, 0.6692], ["O", 0.3781, 0.3237, 0.6436], ["O", 0.4542, 0.7653, 0.8247], ["O", 0.9429, 0.0804, 0.6801], ["O", 0.9223, 0.9246, 0.9639], ["O", 0.3214, 0.1028, 0.6606], ["Ga", 0.3645, 0.9697, 0.6628], ["B", 0.7703, 0.9867, 0.9004], ["O", 0.8657, 0.7295, 0.8703], ["O", 0.7594, 0.9075, 0.7681], ["O", 0.7366, 0.248, 0.7002], ["O", 0.5113, 0.4059, 0.7295], ["O", 0.4588, 0.624, 0.9006], ["B", 0.3438, 0.7852, 0.8401], ["B", 0.8904, 0.8262, 0.6244], ["B", 0.3613, 0.394, 0.6222], ["O", 0.7839, 0.9288, 0.8165], ["O", 0.6997, 0.5829, 0.663], ["B", 0.2547, 0.0358, 0.9483], ["O", 0.6809, 0.8663, 0.9629], ["O", 0.3584, 0.4454, 0.7707], ["O", 0.3795, 0.8437, 0.9731], ["O", 0.8886, 0.1242, 0.7453], ["B", 0.7714, 0.0091, 0.7505], ["O", 0.8345, 0.1903, 0.9649], ["B", 0.9338, 0.7221, 0.8476], ["B", 0.7271, 0.3391, 0.6397], ["Ga", 0.4593, 0.2675, 0.8877], ["O", 0.3696, 0.1479, 0.9614], ["B", 0.4033, 0.2929, 0.7173], ["O", 0.858, 0.3866, 0.6472], ["B", 0.8806, 0.6244, 0.7113], ["Ga", 0.624, 0.9373, 0.8175], ["O", 0.9543, 0.6168, 0.8402], ["O", 0.1239, 0.3986, 0.7668], ["B", 0.1314, 0.5154, 0.9427], ["O", 0.6863, 0.8728, 0.6123], ["O", 0.2544, 0.8771, 0.696], ["O", 0.8808, 0.8187, 0.6523], ["O", 0.576, 0.2345, 0.8639]]}, "definitions": "The barrier for holes is the channel's valence edge less the insulator's, and that for electrons is the insulator's conduction edge less the channel's. By our own rule, the glass's valence edge passes over one filled level for every 20 anions, which in oxides usually puts it 0.2 to 0.7 eV under the highest, and with nitrogen can put it further. Its conduction edge passes over up to as many empty levels that are spread over fewer than ten atoms.", "run_times": ["r²SCAN and HSE06 on the channel's crystal (4 atoms): 11 s on 16 vCPUs (Intel Xeon).", "melt, quench and vibrations of the glass with PET-MAD, 6 runs (125 atoms): 2,981 to 3,086 s each on 4 vCPUs (AMD EPYC).", "r²SCAN relaxation of the glass in the DFT code, 6 runs (125 atoms): 548 to 1,232 s each on 16 vCPUs (AMD EPYC, Intel Xeon).", "levels of the glass in the DFT code, once with HSE06 and twice with dielectric-dependent PBE0, 6 runs (125 atoms): 271 to 444 s each on 16 vCPUs (AMD EPYC).", "melt and quench of the insulator on the channel with PET-MAD, 10 runs (312 atoms): 789 to 1,747 s each on 16 vCPUs (AMD EPYC, Intel Xeon).", "r²SCAN relaxation of the stack in the DFT code, 10 runs (402 atoms): 391 to 982 s each on 16 vCPUs (AMD EPYC, Intel Xeon)."]}